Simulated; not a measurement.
{"formula": "KAgAu2F8", "space_group": "I-4", "property": "effective masses", "method": {"name": "r²SCAN without spin–orbit coupling or phonons, as the bare bands' conductivity masses, averaged over each edge's carriers at 300 K", "program": "The DFT code and BoltzTraP2 26.3.1"}, "notes": ["A carrier's mass is the harmonic mean over directions.", "The distance to the next band is the least at one k-point, among the states within 0.1 eV of the edge.", "Spin–orbit coupling on its heavy atoms can change the masses markedly.", "Values are capped at 50 mₑ. A heavier mass is only rough, and the interpolation's noise can make it far too light.", "Coordinates of k are in the reciprocal axes of the conventional cell.", "The remaining notes are on the crystal's structure and ground state.", "r²SCAN puts Cu's and Ag's filled d levels too high, so such a compound's gap is typically 1 to 2 eV too narrow, and can close."], "caution": "Some of these results are doubtful; see the notes after them.", "structure": {"cell": {"a": 5.945, "c": 10.243}, "sites": [["K", "2a", 0, 0, 0], ["Ag", "2c", 0, 0.5, 0.25], ["Au", "2b", 0, 0, 0.5], ["Au", "2d", 0, 0.5, 0.75], ["F", "8g", 0.0972, 0.3094, 0.4927], ["F", "8g", 0.1529, 0.7915, 0.756]], "relaxed_in": "r²SCAN", "starting_structure": "a calculated one from the Alexandria database"}, "values": {"electron_mass_mₑ": 4.2, "electron_masses_by_direction_mₑ": {"in the ab plane": 2.8, "along c": "over 50"}, "electron_density_of_states_mass_mₑ": 8.5, "effective_density_of_conduction_states_at_300_K_per_cm3": 6.2e+20, "conduction_bottom_at": "zone-boundary point k = (0.5, 0.5, 0.5)", "distance_to_the_next_conduction_band_eV": 0.71, "hole_mass_mₑ": 4.6, "hole_masses_by_direction_mₑ": {"in the ab plane": 3.1, "along c": "over 50"}, "hole_density_of_states_mass_mₑ": 14, "effective_density_of_valence_states_at_300_K_per_cm3": 1.3e+21, "valence_top_at": "zone-boundary point k = (0.5, 0, 0.5)", "distance_to_the_next_valence_band_eV": 0.2}, "ground_state": {"method": "r²SCAN", "program": "dft", "energy_above_hull_meV_per_atom": 47, "magnetic_order": "none"}, "notes_on_the_results": {"notes": ["Electrons, whose edge lies at the zone-boundary point k = (0.5, 0.5, 0.5): 2.79 mₑ in the ab plane and 1900 along c, with a harmonic mean of 4.18. Their density-of-states mass, with all bands and valleys, is 8.52 mₑ. At the edge's own wavevector, the next band lies 0.89 eV higher. Among the states within 0.1 eV of the edge, that vertical distance falls to about 0.71 eV.", "Holes, whose edge lies at the zone-boundary point k = (0.5, 0, 0.5): 3.11 mₑ in the ab plane and 290 along c, with a harmonic mean of 4.64. Their density-of-states mass, with all bands and valleys, is 13.9 mₑ. At the edge's own wavevector, the next band lies 0.34 eV lower. Among the states within 0.1 eV of the edge, that vertical distance falls to about 0.20 eV.", "The gap of these bands, 1.76 eV, is well under HSE06's with spin–orbit coupling, 3.07, so their edges may be other states than the real ones, or have other shapes."], "on_the_method": {"known_error": "We have no test on bands as narrow as its electrons' and holes', whose masses depend strongly on the functional, and whose real carriers often hop as small polarons."}}, "run_times": {"this_property": ["r²SCAN single point with band energies (12 atoms, 4×4×4 k-mesh, bands at 48 k-points): 15 s on 4 vCPUs (Intel Xeon).", "r²SCAN single point with band energies, 4 runs (12 atoms, 4×4×4 k-mesh): from 16 s (bands at 282 k-points) to 26 s (bands at 270 k-points) on 16 vCPUs, summing to 87 s.", "BoltzTraP2, band interpolation and Boltzmann transport (12 atoms, 5 bands, 560 irreducible k-points): 7 s on 4 vCPUs (AMD EPYC).", "Together these used 25 vCPU-minutes."]}}